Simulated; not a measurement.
{"formula": "Sc2AgAu4Al", "space_group": "R-3m", "property": "Bader charges", "method": {"name": "r²SCAN, with Bader's analysis of the density", "program": "our DFT code", "known_error": "In our tests on over 100 crystals, our DFT code's and VASP's mean charges of an element differed by 0.01 e in the median, and by about 0.3 e at most, in perchlorates, where our DFT code's match a calculation with all the electrons."}, "notes": ["Sites are numbered by element in the order of the structure's list, and are given only where an element's atoms differ by 0.05 e or more.", "A Bader charge is not an oxidation state: in a salt it's usually smaller, and in an alloy it also counts how the atoms share the space.", "Our own script averages the atoms' charges, and gives any maximum of the density on a bond between two like atoms of a non-metal or metalloid to those atoms.", "Electrons between the atoms, as in an electride, count as an atom's unless the density has a maximum there.", "The values leave out spin–orbit coupling."], "values": {"mean_charges_e": {"Sc": 1.68, "Ag": -0.08, "Au": -1.23, "Al": 1.63}, "charges_of_unlike_sites_e": {"Au1": -1.29, "Au2": -1.17}, "mean_basin_volumes_Å3": {"Sc": 10.4, "Ag": 17.7, "Au": 23.9, "Al": 8.4}}, "structure": {"cell": {"a": 4.653, "c": 22.815}, "sites": [["Sc", "6c", 0, 0, 0.2538], ["Ag", "3a", 0, 0, 0], ["Au", "6c", 0, 0, 0.1306], ["Au", "6c", 0, 0, 0.3821], ["Al", "3b", 0, 0, 0.5]], "relaxed_in": "r²SCAN", "starting_structure": "a calculated one from the Alexandria database"}, "ground_state": {"method": "r²SCAN", "program": "our DFT code", "energy_above_hull_meV_per_atom": 48, "magnetic_order": "none"}, "run_times": {"this_property": ["Our DFT code, r²SCAN single point with Bader charges (8 atoms, 784 k-points): 34 s on 4 vCPUs (AMD EPYC)."]}}